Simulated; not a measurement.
{"material": "amorphous SiO₂/largely crystalline HfO₂ with an oxide layer of 50% Be and 50% Mg, at 10.9×10¹⁴ cations/cm²", "family": "thinner and thicker dipole layers between amorphous silica and largely crystalline hafnia", "design": {"dopant": "Be", "codopant": "Mg", "share": 50, "cations": 12}, "added_cations_1e14_per_cm2": {"Be": 5.44, "Mg": 5.44}, "method": "Learned potentials made this structure. NEP89 quenched the two films, and PET-MAD relaxed them, and then, with every mass set to 25 u, melted the middle of the stack at 5000 K, held it at 3200 K for 4.5 ps, cooled it to 1400 K in 9 ps and then to 100 K, and relaxed it. r²SCAN at 500 eV (PAW, Γ point, dipole correction) then relaxed it for up to 12 steps, towards 0.12 eV/Å. Atoms tagged 0 stayed where the potentials put them, and those tagged 2 moved as one body. The undoped stacks' and crystalline oxides' values were calculated beforehand in the DFT code, with the same PAW files. A threshold shift is the vacuum step of a blank, which is the same stack with a layer of HfO₂, less this stack's. The blank's layer has as many cations as this one. What HSE06 adds to the blank is taken from a blank with eight. No cell was tested for whether bonds still join the silica to the hafnia.", "check_against_measurements": "At this dose the method failed its check. With La, Al and Y, mean shifts from the blank were 0.37 V off, where predicting no shift gives 0.29, though the three came out in the measured order. From the stack with no layer, which wasn't the check's zero, they were 0.20 V off. The measured values were interpolated or scaled from other doses, and the other elements and quantities are unchecked at this one. No measured shift was compared for Be. Measured with Mg alone, in other stacks: −0.2 V (Ritzenthaler et al., ICICDT 2015) and −0.5 V (Sato et al., VLSI Symposium 2008), both at unknown doses.", "limits": "There is no silicon channel, gate metal or fixed charge, and the layer was put at the interface by hand. The potentials have no explicit long-range electrostatics. PET-MAD's energies favour large dipoles more than r²SCAN's do, so it probably exaggerates differences between layers. The slab's free faces can set its gap. The melt's height is fixed by an assumed volume for each oxide, which the added thickness mostly repeats.", "note": "This is one small glass. Its step scatters from glass to glass by 0.6 to 1.2 V, depending on the layer, so only the mean of many is a prediction. A state's shares are as the DFT code divides it among the atoms, and another division would give other shares.", "zero_of_the_shifts": "The blank only adds HfO₂ to HfO₂, which should shift nothing, yet its vacuum step lies 0.41 ± 0.05 V from that of the stack with no layer, for an unknown cause. So the zero of these shifts is unsure by about that much, and those from the blank were mostly more negative than the measured ones. This layer's mean shift is negative from the blank and positive from the stack with no layer, so the calculation doesn't show which way it moves a threshold.", "threshold_shift_of_all_cells_V": {"mean": -0.399, "standard_error": 0.084, "cells": 128, "mean_from_the_stack_with_no_layer": 0.011}, "r2SCAN": {"vacuum_step_hafnia_less_silica_eV": -1.609, "slab_gap_eV": 4.338, "highest_filled_state_shares": {"O": 0.94, "Si": 0.04, "Hf": 0.0, "Mg": 0.0, "Be": 0.02}, "lowest_empty_state_shares": {"O": 0.42, "Si": 0.01, "Hf": 0.53, "Mg": 0.04, "Be": 0.0}, "threshold_shift_V": -0.367, "largest_force_left_eV_per_angstrom": 0.06, "dopants": {"Be": {"effective_coordination_number": 2.87, "oxygen_bond_angstrom": 1.554, "share_of_its_oxygens_on_Si": 0.73, "share_of_its_oxygens_on_Hf": 0.27}, "Mg": {"effective_coordination_number": 4.21, "oxygen_bond_angstrom": 2.031, "share_of_its_oxygens_on_Si": 0.44, "share_of_its_oxygens_on_Hf": 0.44}}, "Si_O_Si_bridges": 40, "oxygens_on_one_Si": 16, "O_O_bonds": 0}, "structure_from_the_learned_potentials": {"cell_angstrom": [10.5, 10.5, 29.0], "elements": "O O Si O Si O O O O O Si Si O O O O O O O Si O O Si O O O O O Si O O O O Si O Si O Si O O Si O O O Si O O O Si O Si Si Si Si Si O O O O O O O O O Si Si Si Si O Si O Si Hf O O O Hf Hf O O O O O O Hf Hf O O O O O O O O O O O O O O O Hf Hf O O Hf Hf O O Hf Hf O O O Hf O O Hf Hf Hf O Hf O O O O O Hf O O Hf Hf O Hf O O O O Hf Hf O O Hf Hf O Mg Be O O Mg Mg O Mg O Be O O Be Be O Mg O O O Mg Be Be O", "tags": "000100110111100000111011001101010000010101100100101111111100111110000000112212212121222121111221222222112111122221221122112121122211211112121112111111111111111111111111", "positions_angstrom": [[3.497, 2.172, 6.527], [4.709, 10.22, 8.854], [0.591, 2.062, 8.889], [7.553, 2.609, 9.734], [2.102, 1.363, 6.537], [1.678, 7.81, 5.429], [0.735, 1.69, 10.442], [3.295, 9.865, 11.045], [9.574, 1.588, 8.545], [8.866, 0.498, 10.76], [6.853, 4.033, 10.043], [8.272, 6.396, 11.442], [5.483, 3.699, 10.834], [1.025, 2.388, 5.872], [9.637, 4.157, 6.62], [4.038, 8.484, 6.081], [7.383, 0.137, 8.496], [5.687, 0.768, 6.687], [2.687, 8.02, 12.87], [4.209, 3.254, 9.933], [9.865, 6.422, 10.896], [10.448, 8.305, 9.162], [4.236, 0.408, 10.342], [7.678, 4.938, 11.099], [1.365, 6.654, 7.81], [8.922, 6.267, 8.241], [7.91, 7.553, 10.271], [2.259, 7.36, 10.01], [2.509, 8.99, 6.187], [8.735, 9.889, 13.209], [2.26, 10.498, 5.662], [5.093, 6.964, 13.813], [4.19, 7.248, 8.458], [8.236, 1.189, 9.364], [9.948, 6.637, 5.894], [6.011, 10.142, 7.828], [7.526, 5.428, 6.2], [3.664, 6.45, 9.815], [5.747, 3.474, 6.602], [6.198, 10.059, 13.745], [4.978, 2.168, 7.142], [4.456, 6.685, 11.171], [0.802, 3.732, 15.635], [4.911, 2.234, 8.785], [9.001, 5.64, 6.749], [7.824, 8.521, 15.286], [5.216, 6.1, 6.562], [1.629, 1.094, 8.086], [0.878, 2.216, 15.03], [0.963, 3.523, 8.249], [2.011, 7.858, 14.393], [9.331, 7.186, 9.499], [7.659, 9.847, 14.462], [5.905, 0.889, 12.851], [3.78, 2.001, 14.794], [3.538, 4.741, 9.548], [3.502, 1.927, 10.585], [1.094, 0.99, 16.088], [6.573, 4.87, 8.655], [2.074, 9.091, 7.74], [7.504, 1.641, 12.992], [5.649, 0.579, 11.297], [7.786, 3.359, 15.229], [4.814, 1.802, 13.547], [8.304, 2.04, 14.495], [6.244, 4.941, 7.048], [4.938, 7.596, 7.09], [1.471, 7.997, 8.735], [6.199, 8.6, 7.362], [1.042, 6.544, 6.211], [1.518, 5.007, 5.927], [0.704, 3.779, 6.647], [9.801, 9.008, 19.412], [4.551, 2.568, 19.612], [6.292, 6.513, 21.756], [9.792, 3.99, 21.566], [6.268, 3.662, 19.465], [8.042, 5.398, 22.048], [8.037, 9.277, 23.501], [8.023, 10.389, 19.874], [6.292, 3.989, 21.564], [8.072, 5.114, 19.878], [2.791, 6.513, 21.757], [9.689, 10.376, 17.936], [4.541, 5.399, 22.048], [1.04, 0.15, 22.033], [8.045, 6.838, 23.568], [7.971, 2.525, 19.638], [9.791, 1.27, 21.748], [4.828, 5.816, 16.193], [8.118, 7.862, 19.555], [9.626, 2.411, 17.728], [2.732, 2.247, 17.965], [4.539, 9.278, 23.505], [4.541, 6.838, 23.571], [1.055, 5.123, 19.943], [6.288, 9.241, 21.552], [4.54, 4.024, 23.517], [9.792, 6.516, 21.746], [4.539, 1.582, 23.562], [9.792, 9.244, 21.55], [6.292, 7.988, 23.138], [4.568, 6.378, 18.156], [4.458, 10.407, 19.802], [2.791, 9.239, 21.551], [8.021, 6.344, 18.123], [9.717, 3.698, 19.453], [0.933, 2.612, 19.641], [2.264, 2.121, 14.157], [1.04, 5.398, 22.046], [9.792, 7.986, 23.133], [1.042, 4.024, 23.518], [1.041, 1.582, 23.564], [4.172, 3.398, 15.487], [2.791, 7.987, 23.139], [2.79, 1.265, 21.746], [9.956, 7.595, 17.702], [4.49, 1.116, 18.096], [9.791, 2.732, 23.146], [6.291, 2.731, 23.144], [3.91, 0.818, 15.912], [0.927, 1.159, 18.164], [8.04, 4.024, 23.52], [8.315, 6.035, 16.038], [2.789, 3.989, 21.562], [6.302, 7.486, 17.905], [2.676, 10.229, 17.808], [4.539, 0.149, 22.032], [1.036, 6.837, 23.568], [6.291, 1.266, 21.75], [7.972, 1.08, 18.172], [2.757, 3.668, 19.433], [8.041, 1.582, 23.566], [2.808, 8.97, 19.421], [1.033, 10.394, 19.84], [6.448, 4.932, 17.93], [1.02, 7.86, 19.753], [1.04, 9.277, 23.504], [1.073, 6.395, 18.383], [8.041, 0.152, 22.033], [6.213, 2.352, 17.666], [4.525, 5.107, 19.806], [6.305, 8.951, 19.402], [2.791, 2.731, 23.142], [7.94, 0.704, 15.399], [9.528, 7.638, 15.753], [0.213, 0.376, 10.978], [2.788, 7.462, 17.957], [2.651, 6.433, 14.955], [6.979, 6.862, 14.526], [9.405, 4.268, 16.173], [2.414, 9.08, 15.32], [5.952, 3.964, 16.234], [9.882, 5.066, 17.953], [4.242, 6.496, 14.971], [8.227, 6.918, 12.937], [6.277, 10.34, 17.931], [2.195, 9.146, 11.781], [2.596, 10.323, 16.152], [4.561, 7.886, 19.66], [9.965, 8.352, 12.67], [0.685, 9.608, 11.708], [9.916, 2.054, 14.211], [0.371, 7.732, 14.317], [2.658, 4.627, 15.893], [4.18, 7.248, 12.567], [8.443, 0.494, 12.193], [2.623, 4.98, 17.856]]}, "structure_after_r2SCAN": {"cell_angstrom": [10.5, 10.5, 29.0], "elements": "O O Si O Si O O O O O Si Si O O O O O O O Si O O Si O O O O O Si O O O O Si O Si O Si O O Si O O O Si O O O Si O Si Si Si Si Si O O O O O O O O O Si Si Si Si O Si O Si Hf O O O Hf Hf O O O O O O Hf Hf O O O O O O O O O O O O O O O Hf Hf O O Hf Hf O O Hf Hf O O O Hf O O Hf Hf Hf O Hf O O O O O Hf O O Hf Hf O Hf O O O O Hf Hf O O Hf Hf O Mg Be O O Mg Mg O Mg O Be O O Be Be O Mg O O O Mg Be Be O", "tags": "000100110111100000111011001101010000010101100100101111111100111110000000112212212121222121111221222222112111122221221122112121122211211112121112111111111111111111111111", "positions_angstrom": [[3.497, 2.172, 6.527], [4.709, 10.22, 8.854], [0.591, 2.062, 8.889], [7.545, 2.604, 9.743], [2.102, 1.363, 6.537], [1.678, 7.81, 5.429], [0.703, 1.73, 10.447], [3.15, 9.888, 10.93], [9.574, 1.588, 8.545], [8.845, 0.511, 10.758], [6.826, 4.02, 10.036], [8.167, 6.435, 11.386], [5.453, 3.687, 10.822], [1.025, 2.388, 5.872], [9.637, 4.157, 6.62], [4.038, 8.484, 6.081], [7.383, 0.137, 8.496], [5.687, 0.768, 6.687], [2.523, 8.027, 12.701], [4.181, 3.252, 9.91], [9.791, 6.477, 10.92], [10.448, 8.305, 9.162], [4.139, 0.413, 10.267], [7.639, 4.95, 11.077], [1.365, 6.654, 7.81], [8.922, 6.267, 8.241], [7.863, 7.584, 10.191], [2.235, 7.32, 9.991], [2.509, 8.99, 6.187], [8.532, 9.89, 13.153], [2.26, 10.498, 5.662], [4.876, 7.054, 13.71], [4.19, 7.248, 8.458], [8.236, 1.189, 9.364], [9.948, 6.637, 5.894], [6.011, 10.142, 7.828], [7.526, 5.428, 6.2], [3.64, 6.432, 9.782], [5.747, 3.474, 6.602], [5.976, 10.07, 13.67], [4.978, 2.168, 7.142], [4.433, 6.679, 11.13], [0.533, 3.714, 15.35], [4.911, 2.234, 8.785], [9.001, 5.64, 6.749], [7.571, 8.537, 15.211], [5.216, 6.1, 6.562], [1.629, 1.094, 8.086], [0.611, 2.21, 14.733], [0.963, 3.523, 8.249], [1.779, 7.843, 14.183], [9.315, 7.203, 9.483], [7.432, 9.853, 14.379], [5.714, 0.866, 12.731], [3.481, 1.996, 14.51], [3.519, 4.731, 9.513], [3.43, 1.943, 10.528], [0.8, 0.973, 15.777], [6.573, 4.87, 8.655], [2.074, 9.091, 7.74], [7.283, 1.622, 12.85], [5.553, 0.529, 11.185], [7.498, 3.371, 15.003], [4.579, 1.785, 13.328], [8.052, 2.053, 14.323], [6.244, 4.941, 7.048], [4.938, 7.596, 7.09], [1.471, 7.997, 8.735], [6.199, 8.6, 7.362], [1.042, 6.544, 6.211], [1.518, 5.007, 5.927], [0.704, 3.779, 6.647], [9.45, 9.004, 19.093], [4.202, 2.553, 19.299], [5.931, 6.494, 21.434], [9.431, 3.971, 21.244], [5.926, 3.638, 19.156], [7.68, 5.378, 21.726], [7.676, 9.258, 23.18], [7.668, 10.375, 19.542], [5.931, 3.969, 21.242], [7.736, 5.104, 19.575], [2.43, 6.493, 21.436], [9.353, 10.382, 17.624], [4.18, 5.379, 21.726], [0.679, 0.131, 21.712], [7.684, 6.819, 23.246], [7.63, 2.508, 19.303], [9.43, 1.25, 21.426], [4.51, 5.756, 15.969], [7.771, 7.857, 19.245], [9.288, 2.429, 17.386], [2.382, 2.261, 17.65], [4.178, 9.259, 23.184], [4.18, 6.818, 23.249], [0.708, 5.102, 19.639], [5.927, 9.222, 21.23], [4.178, 4.005, 23.195], [9.43, 6.496, 21.424], [4.178, 1.563, 23.241], [9.43, 9.225, 21.228], [5.931, 7.968, 22.816], [4.204, 6.374, 17.891], [4.108, 10.395, 19.485], [2.43, 9.219, 21.23], [7.669, 6.338, 17.834], [9.366, 3.688, 19.139], [0.576, 2.598, 19.326], [1.98, 2.094, 13.837], [0.679, 5.379, 21.725], [9.43, 7.966, 22.811], [0.681, 4.005, 23.197], [0.68, 1.562, 23.243], [3.856, 3.393, 15.197], [2.43, 7.968, 22.817], [2.429, 1.246, 21.424], [9.634, 7.598, 17.425], [4.147, 1.114, 17.786], [9.43, 2.712, 22.824], [5.93, 2.712, 22.822], [3.58, 0.823, 15.632], [0.583, 1.155, 17.858], [7.679, 4.005, 23.198], [8.016, 6.01, 15.771], [2.428, 3.969, 21.241], [5.944, 7.47, 17.614], [2.321, 10.245, 17.517], [4.178, 0.13, 21.71], [0.675, 6.818, 23.246], [5.93, 1.246, 21.428], [7.629, 1.07, 17.827], [2.404, 3.654, 19.122], [7.68, 1.563, 23.244], [2.456, 8.968, 19.112], [0.679, 10.385, 19.526], [6.144, 4.91, 17.644], [0.674, 7.85, 19.474], [0.678, 9.258, 23.183], [0.73, 6.401, 18.108], [7.68, 0.132, 21.711], [5.852, 2.347, 17.346], [4.18, 5.086, 19.503], [5.955, 8.948, 19.08], [2.43, 2.712, 22.82], [7.706, 0.744, 15.283], [9.266, 7.576, 15.479], [0.117, 0.443, 10.976], [2.44, 7.469, 17.663], [2.402, 6.416, 14.719], [6.724, 6.9, 14.372], [9.126, 4.243, 15.921], [2.14, 9.08, 15.093], [5.635, 3.949, 15.959], [9.561, 5.07, 17.666], [3.979, 6.496, 14.774], [8.038, 7.007, 12.854], [5.925, 10.334, 17.608], [2.059, 9.201, 11.702], [2.256, 10.352, 15.876], [4.208, 7.881, 19.368], [9.782, 8.405, 12.51], [0.564, 9.659, 11.672], [9.638, 2.046, 13.947], [0.149, 7.684, 14.1], [2.369, 4.621, 15.623], [4.016, 7.31, 12.449], [8.304, 0.507, 12.147], [2.282, 4.986, 17.573]]}, "run_times": ["melt and quench of 2 cells with the learned potential PET-MAD, 64 runs (168 atoms): 2,767 to 6,503 s each on 4 vCPUs (AMD EPYC, Intel Xeon).", "r²SCAN relaxation, 128 runs (168 atoms): 121 to 727 s each on 16 vCPUs (AMD EPYC, Intel Xeon).", "HSE06 single point, 4 runs (168 atoms): 395 to 955 s each on 16 vCPUs (AMD EPYC, Intel Xeon)."]}